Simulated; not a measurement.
{"formula": "Mg3PtH6", "space_group": "Cmc2_1", "property": "spin–orbit splittings at the band edges", "method": {"name": "r²SCAN with spin–orbit coupling", "program": "dft", "known_error": "In our tests on 11 semiconductors with no atom heavier than tellurium, r²SCAN's split-off energies were typically 5% under the measured ones (in Carrier and Wei, arXiv:cond-mat/0403409), while its gaps are usually too narrow, and its spin splittings have had only one test against measurement (Sakano et al., arXiv:1205.3005)."}, "notes": ["The bands, and so the gap, were made self-consistent with spin–orbit coupling, with no atom moved.", "The ground state's gap with the coupling is from another run, whose band edges were sought in another way.", "Coordinates of k are in the reciprocal axes of the conventional cell.", "The remaining notes are on the crystal's structure and ground state.", "The gap in r²SCAN is typically 20 to 30% too narrow, by our tests."], "structure": {"cell": {"a": 8.158, "b": 10.379, "c": 4.54}, "sites": [["Mg", "4a", 0, 0.1016, 0], ["Mg", "8b", 0.1938, 0.3915, 0.0587], ["Pt", "4a", 0, 0.3136, 0.5582], ["H", "4a", 0, 0.2613, 0.218], ["H", "4a", 0, 0.4476, 0.7517], ["H", "8b", 0.1513, 0.2309, 0.7549], ["H", "8b", 0.1538, 0.0143, 0.2791]], "relaxed_in": "r²SCAN", "starting_structure": "a guess, made by putting other elements into a known structure and scaling its cell"}, "values": {"r²SCAN_gap_without_the_coupling_eV": 1.54, "r²SCAN_gap_with_the_coupling_eV": 1.52, "valence_top_at": "near k = (0, 0.83, 0)", "conduction_bottom_at": "near k = (0.5, 0.5, 0.13)", "valence_spin_splitting_meV": 78, "valence_spin_splitting_coefficient_α_eV_Å": 0.96, "conduction_spin_splitting_meV": 50, "conduction_spin_splitting_coefficient_α_eV_Å": 0.35}, "ground_state": {"method": "r²SCAN", "program": "dft", "energy_above_hull_meV_per_atom": 119, "magnetic_order": "none"}, "notes_on_the_results": {"notes": ["Without the coupling, neither edge is a threefold level that lies clear of the other bands, so no split-off energy is given.", "Spins at the valence edge: the band's two branches lie 78 meV apart. The edge lies 0.101 Å⁻¹ from the zone-boundary point k = (0, 1, 0), where time reversal makes them meet, and 16 meV higher than the band there. Near that point they part by 2αk, with a linear coefficient α of 0.96 eV Å along [1 0 0], 0.37 along [0 1 0], and next to nothing at right angles to both. The edge's offset is partly in a direction with less splitting, and parts the levels only as 0.039 Å⁻¹ would at the largest α. The spins keep mostly to one axis, along [0 1 0]. Their component along it makes up 91% of their squared length, with each direction of k weighted by its splitting squared. But the spin–orbit field that splits the branches keeps less to one axis than the spins do, since they follow it more fully along some axes than along others. The field's share, which is the largest α² over the sum of α² along α's three principal axes, is 87%, and counts as the overall share. Rashba's pattern makes up 79% of the spins' squared length, with the same weights.", "Spins at the conduction edge: the band's two branches lie 50 meV apart. The edge lies 0.173 Å⁻¹ from the zone-boundary point k = (0.5, 0.5, 0), where time reversal makes them meet, and 9.5 meV lower than the band there. Near that point they part by 2αk, with a linear coefficient α of 0.35 eV Å roughly along [3 1 0], 0.14 along [0 0 1], and next to nothing at right angles to both. The edge's offset is partly in a direction with less splitting, and parts the levels only as 0.071 Å⁻¹ would at the largest α. The spins mix Rashba's pattern with a radial one. Their component along any one axis makes up at most 85% of their squared length, with each direction of k weighted by its splitting squared. The points that are equivalent to it, or nearly, have other axes, and over them all the share is 45%. Rashba's pattern makes up 29% of the spins' squared length, with the same weights."]}, "run_times": {"this_property": ["r²SCAN+SOC single point with band energies (20 atoms, 54 k-points, with a search for the band edges over many further k-points): 32 s on 16 vCPUs (Intel Xeon)."]}}